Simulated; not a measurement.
{"formula": "Na2UF8", "space_group": "I4/mmm", "property": "phonon spectrum", "method": {"name": "harmonic phonons by finite displacements in r²SCAN", "program": "Our DFT code for the forces and phonopy 4.13 for the interpolation, with our own scripts for the force constants and sums", "known_error": "In our tests of r²SCAN, 11 of 136 crystals with a measured structure had an imaginary mode, and in 7 crystals whose lowest mode was at 20i to 73i cm⁻¹, VASP's lay within 9 cm⁻¹ of it."}, "notes": ["The force constants are from frozen waves at 4 distinct wavevectors, on a superlattice that is at least 10 Å across.", "The LO–TO splitting is from Born charges and ε∞ found by perturbation theory in our DFT code with r²SCAN.", "The zone's boundary is listed only where a wave doubles the cell.", "The dispersion's lines are in the reciprocal axes of the conventional cell, and run from Γ up to the wave that doubles the primitive cell. A point with * is interpolated, which is least sure for the lowest branches, and can make a real mode imaginary. At ζ = 0 the longitudinal modes have their shift for that direction.", "A negative frequency is an imaginary one.", "Wavevectors q are in the reciprocal axes of the conventional cell.", "The vibrations are calculated without spin–orbit coupling, which can shift them with such heavy atoms.", "The remaining notes are on the crystal's structure and ground state.", "In our tests against measurement, r²SCAN bound uranium's fluorides and chlorides too strongly, by 0.06 to 0.24 eV per atom, and most at its highest valences.", "Where empty 5f levels set the gap, that in r²SCAN can be far narrower than a hybrid functional's, and we haven't tested it against measurement.", "With spin–orbit coupling a gap in r²SCAN is usually too narrow, so it needn't be nearer the real one than the gap without."], "caution": "Some of these results are doubtful; see the notes after them.", "values": {"has_imaginary_modes": null, "highest_frequency_cm-1": 576, "optical_frequencies_at_gamma_cm-1": [-4, 84, 89, 103, 103, 160, 160, 168, 175, 175, 185, 229, 257, 259, 259, 267, 267, 319, 319, 349, 350, 356, 371, 403, 435, 435, 452, 452, 478, 576], "frequencies_at_zone_boundary_cm-1": {"q = (1/2, 0, 1/2)": [28, 48, 60, 76, 88, 94, 100, 105, 158, 169, 170, 176, 178, 186, 238, 255, 257, 265, 285, 286, 317, 328, 339, 347, 369, 379, 383, 419, 452, 456, 468, 532, 573], "q = (0, 0, 1)": [43, 43, 54, 54, 80, 87, 92, 100, 155, 155, 163, 168, 168, 218, 225, 255, 255, 266, 266, 281, 326, 326, 350, 355, 364, 377, 381, 401, 401, 488, 488, 554, 573], "q = (1/2, 1/2, 0)": [49, 51, 66, 83, 85, 92, 98, 124, 169, 171, 171, 172, 185, 188, 252, 259, 263, 275, 281, 285, 317, 328, 335, 340, 358, 398, 400, 439, 442, 457, 470, 502, 570]}, "dispersion_cm-1": {"(ζ, 0, 0)": {"ζ = 0": [-4, 0, 0, 0, 84, 89, 103, 103, 160, 168, 174, 175, 175, 185, 229, 257, 259, 267, 267, 272, 319, 332, 349, 350, 356, 371, 403, 435, 435, 452, 478, 533, 576], "ζ = 1/2*": [30, 36, 55, 61, 93, 94, 105, 106, 164, 165, 171, 175, 178, 191, 239, 254, 257, 258, 285, 287, 317, 328, 341, 346, 370, 372, 399, 408, 433, 459, 496, 521, 574], "ζ = 1": [43, 43, 54, 54, 80, 87, 92, 100, 155, 155, 163, 168, 168, 218, 225, 255, 255, 266, 266, 281, 326, 326, 350, 355, 364, 377, 381, 401, 401, 488, 488, 554, 573]}, "(ζ, ζ, 0)": {"ζ = 0": [-4, 0, 0, 0, 84, 89, 103, 103, 160, 168, 174, 175, 175, 185, 229, 257, 259, 267, 267, 272, 319, 332, 349, 350, 356, 371, 403, 435, 435, 452, 478, 533, 576], "ζ = 1/4*": [30, 31, 43, 52, 92, 94, 104, 115, 158, 171, 172, 176, 178, 185, 242, 253, 265, 269, 275, 276, 318, 330, 343, 349, 363, 365, 421, 429, 437, 455, 473, 517, 574], "ζ = 1/2": [49, 51, 66, 83, 85, 92, 98, 124, 169, 171, 171, 172, 185, 188, 252, 259, 263, 275, 281, 285, 317, 328, 335, 340, 358, 398, 400, 439, 442, 457, 470, 502, 570]}, "(0, 0, ζ)": {"ζ = 0": [-4, 0, 0, 0, 84, 89, 103, 103, 160, 160, 168, 175, 175, 226, 229, 259, 259, 267, 267, 297, 319, 319, 349, 350, 356, 371, 403, 435, 435, 452, 452, 551, 576], "ζ = 1/2*": [29, 29, 61, 71, 82, 83, 83, 90, 155, 155, 166, 173, 173, 222, 227, 258, 258, 266, 266, 289, 322, 322, 352, 353, 355, 374, 394, 413, 413, 475, 475, 553, 574], "ζ = 1": [43, 43, 54, 54, 80, 87, 92, 100, 155, 155, 163, 168, 168, 218, 225, 255, 255, 266, 266, 281, 326, 326, 350, 355, 364, 377, 381, 401, 401, 488, 488, 554, 573]}}, "density_of_states": {"bin_width_cm-1": 40, "percent_of_modes": [3, 9, 12, 2, 16, 2, 13, 5, 11, 7, 7, 5, 3, 2, 3], "percent_imaginary": "<0.1"}, "mean_frequency_cm-1": null, "zero_point_energy_meV_per_atom": null, "vibrational_entropy_J_per_K_mol_atoms": null, "isochoric_heat_capacity_J_per_K_mol_atoms": null}, "structure": {"cell": {"a": 5.497, "c": 10.466}, "sites": [["Na", "4d", 0, 0.5, 0.25], ["U", "2a", 0, 0, 0], ["F", "16m", 0.2215, 0.2215, 0.1182]], "relaxed_in": "r²SCAN", "starting_structure": "a calculated one from the Materials Project"}, "ground_state": {"method": "r²SCAN", "program": "our DFT code", "energy_above_hull_meV_per_atom": 0, "magnetic_order": "none"}, "notes_on_the_results": {"notes": ["It isn't settled whether any mode is imaginary. The lowest calculated mode is 4i cm⁻¹ at Γ. That mode's stiffness is within the calculation's noise of zero. It has 100% of its kinetic energy on F. F moves furthest.", "The optical frequencies at Γ are without the shift of the longitudinal modes, which takes none above the highest.", "The sums over the modes don't count as values, since they need every mode to be real, which is in doubt. With every imaginary mode taken as a real one of the same size, the sums over the zone give a mean frequency of 260 cm⁻¹, a zero-point energy of 48.4 meV per atom, and at 298 K an entropy of 26.7 and a heat capacity of 21.3 J/(K·mol of atoms). The lowest gap in the spectrum runs from 124 to 155 cm⁻¹."]}, "run_times": {"this_property": ["Our DFT code, r²SCAN single point, 9 runs (11 atoms, 128 k-points): 10 to 27 s each on 4 vCPUs (AMD EPYC), summing to 3.1 min.", "Our DFT code, r²SCAN single point, 19 runs (22 atoms, 64 k-points): 11 to 15 s each on 16 vCPUs (AMD EPYC), summing to 4.3 min.", "Our DFT code, r²SCAN DFPT permittivity and Born charges with their ground state (11 atoms, 75 k-points): 80 s on 4 vCPUs (AMD EPYC).", "phonopy, phonon spectrum and thermal properties from given force constants (11 atoms): 10 s on 4 vCPUs (Intel Xeon).", "phonopy, phonon density of states from given force constants (11 atoms): 5 s on 4 vCPUs (Intel Xeon).", "phonopy, phonon dispersion from given force constants (11 atoms): 1 s on 4 vCPUs (Intel Xeon).", "Together these used 87 vCPU-minutes."]}}